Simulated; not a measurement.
{"formula": "Pt2RhTe6", "space_group": "P-31m", "property": "one free layer's structure and bands, and the energy to peel it off the crystal", "method": {"name": "r²SCAN+rVV10", "program": "dft", "known_error": "In our tests its exfoliation energies lay within the wide scatter of measurements for three crystals and 35% under the one measurement for a fourth, and of gapless layers only graphene has been compared, whose work function it put 0.3 eV too low."}, "notes": ["Energies are for each Å² that the layer has in the crystal.", "The layer's values leave out spin–orbit coupling.", "The shortest contact between the crystal's layers is Te–Te.", "The layer was relaxed with about 14 Å of vacuum between its images, keeping its symmetry, and wasn't tested for distortions or unstable vibrations. Its cell is converged to about 0.3% by its stress, with any steps made between relaxations in fixed cells.", "The space group and the ground state are the bulk crystal's, as are the sizes of the errors in the later notes, though their warnings about the method hold for the layer too."], "structure": {"free_layer": {"layer_group_in_its_standard_setting": "p-31m", "cell": {"a": 6.715, "b": 6.715, "gamma": 120.0}, "columns": ["element", "x", "y", "height_Å"], "atoms": [["Pt", 0.3333, 0.6667, 0.0], ["Pt", 0.6667, 0.3333, 0.0], ["Rh", 0.0, 0.0, 0.0], ["Te", 0.0, 0.3303, -1.454], ["Te", 0.3303, 0.0, -1.454], ["Te", 0.6697, 0.6697, -1.454], ["Te", 0.0, 0.6697, 1.454], ["Te", 0.3303, 0.3303, 1.454], ["Te", 0.6697, 0.0, 1.454]], "relaxed_in": "r²SCAN+rVV10"}, "bulk_crystal": {"cell": {"a": 6.955, "c": 5.287}, "sites": [["Pt", "2c", "1/3", "2/3", 0], ["Rh", "1a", 0, 0, 0], ["Te", "6k", 0.3286, 0, 0.2546]], "relaxed_in": "r²SCAN+rVV10", "starting_structure": "a guess, made by putting other elements into another crystal's structure, and relaxing or resizing it with learned potentials"}}, "values": {"exfoliation_energy_meV_per_Å2": 38.1, "exfoliation_energy_meV_per_atom": 177, "layer_band_gap_eV": 0.0, "layer_states_at_fermi_level_per_eV_per_atom": 0.27, "layer_work_function_eV": 5.11, "layer_magnetic_order": "none", "layer_thickness_between_outermost_nuclei_Å": 2.91, "layer_strain_when_freed_percent": -3.4, "layer_spacing_in_the_crystal_Å": 5.29, "shortest_contact_between_layers_Å": 3.46}, "ground_state": {"method": "r²SCAN+rVV10", "program": "dft", "energy_above_hull_meV_per_atom": 0, "magnetic_order": "none"}, "run_times": {"this_property": ["r²SCAN+rVV10 single point, 9 runs (9 atoms): from 12 s to 30 s (both of those: 832 k-points) on 16 vCPUs (AMD EPYC), summing to 2.6 min.", "r²SCAN+rVV10 single point, 2 runs (9 atoms, cell with vacuum): 18 s (64 k-points) and 18 s (81 k-points) on 4 vCPUs (AMD EPYC).", "r²SCAN+rVV10 relaxation in a fixed cell, 5 runs (9 atoms, 64 k-points, cell with vacuum, 5 steps): 11 to 13 s each on 16 vCPUs (AMD EPYC), summing to 59 s.", "r²SCAN+rVV10 single point with band energies (9 atoms, 81 k-points, bands at 54 k-points, cell with vacuum): 15 s on 16 vCPUs (AMD EPYC).", "Together these used 65 vCPU-minutes."]}}